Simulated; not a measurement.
{"formula": "Sr8CaP6", "space_group": "R-3", "property": "Seebeck coefficient against doping and temperature", "of": {"carriers": "holes"}, "method": {"name": "Boltzmann equation at a constant relaxation time, on HSE06's bands with spin–orbit coupling, as our own script fitted them to its levels and r²SCAN's", "program": "The DFT code and BoltzTraP2 26.3.1", "known_error": "In our tests on 16 doped crystals with gaps under 1 eV in r²SCAN, it missed 66 measured coefficients by 20 μV/K in the median, and nine in ten by under 70."}, "notes": ["BoltzTraP2 interpolated the bands from 236 k-points that symmetry leaves distinct, and misses further points near the edges by about 2 meV.", "Each mass is that of one parabolic band with as many holes and the same conductivity or Seebeck coefficient.", "The values without an axis are for grains of all orientations side by side.", "While one sign of carrier conducts, the coefficient depends on how the relaxation time changes with energy, and not on its length. The second set of values has scattering in proportion to the density of states, which in doped crystals missed measurements by more, nearly always falling short, and sometimes had the wrong sign.", "The highest power factor is sought among the dopings of 10¹⁷ to 10²¹ per cm³ that give the coefficient the carriers' own sign, and leave the Fermi level within 0.5 eV of the gap.", "Doping only moves the Fermi level in the static crystal's bands, which is crude at 10²¹ per cm³. Phonon drag and polarons are left out, and whether the crystal can be so doped or so heated isn't calculated."], "caution": "Some of these results are doubtful; see the notes after them.", "structure": {"cell": {"a": 8.812, "c": 19.887}, "sites": [["Sr", "6c", 0, 0, 0.3335], ["Sr", "18f", 0.0004, 0.3334, 0.8959], ["Ca", "3a", 0, 0, 0], ["P", "18f", 0.0004, 0.3302, 0.0717]], "relaxed_in": "r²SCAN+rVV10", "starting_structure": "a calculated one from the Alexandria database"}, "values": {"net_doping_per_cm3": [1e+18, 1e+19, 1e+20, 1e+21], "seebeck_coefficient_microvolt_per_K": {"300 K": [449, 256, 95, 24], "600 K": [542, 345, 163, 44], "900 K": [596, 401, 211, 65]}, "seebeck_coefficient_with_scattering_by_density_of_states_microvolt_per_K": {"300 K": [392, 202, 57, 0], "600 K": [483, 287, 109, -1], "900 K": [533, 338, 150, 6]}, "seebeck_coefficient_by_axis_microvolt_per_K": {"a": {"300 K": [457, 264, 105, 32], "600 K": [558, 362, 180, 60], "900 K": [614, 423, 234, 89]}, "c": {"300 K": [447, 253, 92, 20], "600 K": [537, 341, 158, 37], "900 K": [589, 393, 203, 53]}}, "conductivity_over_relaxation_time_1e18_per_ohm_m_s": {"300 K": [0.06, 0.59, 5.2, 31], "600 K": [0.051, 0.51, 4.7, 29], "900 K": [0.044, 0.44, 4.1, 26]}, "conductivity_over_relaxation_time_by_axis_1e18_per_ohm_m_s": {"a": {"300 K": [0.018, 0.18, 1.7, 15], "600 K": [0.017, 0.17, 1.7, 14], "900 K": [0.016, 0.16, 1.6, 13]}, "c": {"300 K": [0.14, 1.4, 12, 62], "600 K": [0.12, 1.2, 11, 59], "900 K": [0.1, 0.99, 9.2, 53]}}, "undoped_seebeck_coefficient_microvolt_per_K": {"600 K": -64, "900 K": -85}, "undoped_seebeck_coefficient_with_scattering_by_density_of_states_microvolt_per_K": {"600 K": -112, "900 K": -131}, "undoped_seebeck_coefficient_by_axis_microvolt_per_K": {"a": {"600 K": -640, "900 K": -461}, "c": {"600 K": 398, "900 K": 247}}, "undoped_conductivity_over_relaxation_time_1e18_per_ohm_m_s": {"600 K": 3.5e-05, "900 K": 0.0033}, "undoped_conductivity_over_relaxation_time_by_axis_1e18_per_ohm_m_s": {"a": {"600 K": 2.3e-05, "900 K": 0.0023}, "c": {"600 K": 5.8e-05, "900 K": 0.0052}}, "undoped_carriers_of_each_sign_per_cm3": {"600 K": 320000000000000.0, "900 K": 3.4e+16}, "fermi_level_below_the_valence_band_top_eV": {"300 K": [-0.07, -0.01, 0.09, 0.37], "600 K": [-0.2, -0.08, 0.07, 0.36], "900 K": [-0.36, -0.18, 0.02, 0.34]}, "conductivity_mass_in_electron_masses": {"300 K": [0.47, 0.48, 0.54, 0.91], "600 K": [0.55, 0.55, 0.6, 0.97], "900 K": [0.64, 0.64, 0.69, 1.1]}, "seebeck_mass_in_electron_masses": {"300 K": [0.71, 0.71, 0.73, 0.8], "600 K": [0.73, 0.73, 0.74, 0.75], "900 K": [0.75, 0.75, 0.76, 0.74]}, "highest_power_factor_over_relaxation_time_1e10_W_per_m_K2_s": {"300 K": 5.1, "600 K": 12, "900 K": 20}, "doping_at_that_power_factor_per_cm3": {"300 K": 5e+19, "600 K": 1e+20, "900 K": 2e+20}, "seebeck_coefficient_at_that_power_factor_microvolt_per_K": {"300 K": 138, "600 K": 150, "900 K": 158}, "gap_of_these_bands_eV": 1.23}, "ground_state": {"method": "r²SCAN+rVV10", "program": "dft", "energy_above_hull_meV_per_atom": 37, "magnetic_order": "none"}, "notes_on_the_results": {"notes": ["The bands are r²SCAN's, corrected by a fit to HSE06's own levels at 48 k-points. Near the edges the fit misses a point that is left out of it by about 8 meV, on average.", "The bands have a gap of 1.23 eV, against a gap of 0.92 eV in r²SCAN with spin–orbit coupling.", "Within 0.3 eV of their top, the valence bands have maxima at Γ (one valley).", "The undoped values hang on the gap, and the coefficient above all on the assumption that electrons and holes have the same relaxation time. At 600 and 900 K they hold only for a perfect crystal, since a real one's defects can outnumber so few carriers. At 600 K the coefficient can be tens of μV/K off, since the sums count no state over 18 kT from the Fermi level. At 300 K the gap is too wide for the sums to give them.", "The remaining notes are on the crystal's structure and ground state.", "At its size, the gap in r²SCAN+rVV10 is typically 20 to 40% too narrow, by our tests, and can be under half the real one."]}, "run_times": {"this_property": ["r²SCAN single point, 2 runs (15 atoms): 8 s (3×3×3 k-mesh) and 21 s (98 k-points) on 4 vCPUs (AMD EPYC).", "r²SCAN single point with band energies (15 atoms, 3×3×3 k-mesh, bands at 44 k-points): 10 s on 16 vCPUs (AMD EPYC).", "r²SCAN single point with band energies, 3 runs (15 atoms, 3×3×3 k-mesh): from 12 s to 16 s (both of those: bands at 15 k-points) on 4 vCPUs (AMD EPYC), summing to 41 s.", "r²SCAN+SOC single point with band energies, 6 runs (15 atoms, 3×3×3 k-mesh): from 12 s (bands at 4 k-points) to 1.7 min (bands at 74 k-points) on 16 vCPUs (Intel Xeon), summing to 5.2 min.", "Gaussian-process model of a hybrid's correction to the bands, 4 runs: 1 to 2 s each on 4 vCPUs (AMD EPYC), summing to 7 s.", "HSE06+SOC single point with band energies, 3 runs (15 atoms, 2×2×2 k-mesh, light settings): from 4.4 min to 5.1 min (both of those: bands at 13 k-points) on 16 vCPUs (Intel Xeon), summing to 14 min.", "BoltzTraP2, band interpolation and Boltzmann transport (15 atoms, 14 bands, 236 irreducible k-points): 5 s on 4 vCPUs (AMD EPYC).", "BoltzTraP2, band interpolation and search for valleys (15 atoms, 14 bands, 236 irreducible k-points): 3 s on 4 vCPUs (AMD EPYC).", "Together these used 5.2 vCPU-hours."]}}